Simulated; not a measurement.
{"formula": "Tl6MgBr8", "space_group": "Fm-3m", "property": "orbital make-up of the electronic states", "method": {"name": "r²SCAN+rVV10, with Löwdin's projections of the states", "program": "our DFT code", "known_error": "In our tests on 61 crystals, our DFT code and VASP agreed within 0.05 eV on a centre and 1 point on a share nine times in ten, but another choice of orbitals often changes a share by 10 to 60% of itself, and typically moves a centre by 0.1 eV, or by 0.3 for an early metal's d and 0.7 for a metal's p."}, "notes": ["Our DFT code projects the states on free atoms' orbitals, made orthogonal by Löwdin's method, and our own script averages over energy, so counts and shares are approximate.", "A shell's centre is the mean energy of the middle 80% of its filled states, over all its element's atoms, and its marks are the means around their 10% and 90% points. Its count includes its share of the bonds, so a formally empty shell has one too.", "Energies are from the valence-band top, and states are counted down to −17 eV. A shell may have gaps between its marks, so its centre is a mean and needn't be a level. Weight in a distant band can pull a mark far out, and the centre too.", "The shares of the highest filled and the lowest empty state are means over any states that are degenerate with them. Those within 0.3 eV can differ, since a flatter band nearby can outweigh that state.", "The rest of the states lies in shells that aren't named, such as most elements' outer s, or in no orbital, as between the atoms. Most metals' empty p shells aren't projected on, so their neighbours' counts and shares take in part of that weight.", "These states are calculated without spin–orbit coupling, which would split Br 4p and Tl 6p.", "The remaining notes are on the crystal's structure and ground state.", "Without spin–orbit coupling, the gap in r²SCAN+rVV10 of a halide of Tl or Pb is typically about 10% too narrow.", "With spin–orbit coupling a gap in r²SCAN+rVV10 is usually too narrow, so it needn't be nearer the real one than the gap without."], "structure": {"cell": {"a": 13.055}, "sites": [["Tl", "24d", 0, 0.25, 0.25], ["Mg", "4a", 0, 0, 0], ["Br", "8c", 0.25, 0.25, 0.25], ["Br", "24e", 0.2083, 0, 0]], "relaxed_in": "r²SCAN+rVV10", "starting_structure": "a calculated one, made by putting other elements into a structure from the Materials Project or the Crystallography Open Database and relaxing it with the learned potential PET-OMat"}, "values": {"filled_shells": {"Tl 6s": {"electrons_per_atom": 2.0, "centre_eV": -3.7, "lower_mark_eV": -5.0, "upper_mark_eV": -0.5}, "Tl 6p": {"electrons_per_atom": 0.8, "centre_eV": null, "lower_mark_eV": null, "upper_mark_eV": -1.3}, "Br 4p": {"electrons_per_atom": 5.5, "centre_eV": -1.93, "lower_mark_eV": -3.7, "upper_mark_eV": -0.7}}, "shares_within_0.3_eV_of_the_valence_band_top_percent": {"Br 4p": 64, "Tl 6s": 33, "Tl 6p": 2, "the rest": 1}, "shares_within_0.3_eV_of_the_conduction_band_bottom_percent": {"Tl 6p": 82, "Br 4p": 2, "Tl 6s": 1, "the rest": 15}, "shares_of_the_highest_filled_state_percent": {"Br 4p": 61, "Tl 6s": 37, "the rest": 1}, "shares_of_the_lowest_empty_state_percent": {"Tl 6p": 84, "the rest": 16}}, "ground_state": {"method": "r²SCAN+rVV10", "program": "our DFT code", "energy_above_hull_meV_per_atom": 56, "magnetic_order": "none"}, "notes_on_the_results": {"notes": ["Part of Tl 6p lies far down, among the s bands, which pull its lower mark down to −14.2 eV, and can pull its centre too, which comes out at −4.16 eV, so neither is given as a value."]}, "run_times": {"this_property": ["Our DFT code, r²SCAN+rVV10 single point with density of states (15 atoms, 4×4×4 k-mesh, 8×8×8 k-mesh for the density of states): 18 s on 16 vCPUs (Intel Xeon)."]}}